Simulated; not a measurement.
{"series": "Ions by the loss of H from TaH3X (X doubly bound), in the gas", "what_changes": "the ligand X", "about": "These values are gathered from the members' own records, and the series may have further members that aren't given here. A pair of members is compared in the methods that have both. The methods disagree on it if two put it in opposite orders, each by more than any stated margin, and it's otherwise too close to tell if one is within that margin. Signs are counted likewise. A percentage is null where the mean size is within the margin. Agreement between methods doesn't show that they're right.", "quantities": [{"quantity": "the threshold at 0 K of dissociative attachment, with the electron on what is lost, in eV", "methods_and_checks": ["A threshold is the least energy that an electron has to bring for the parts at rest, with no barrier or resonance calculated, and a negative one means that the step gives out energy. Single points in PySCF, in a triple-zeta basis with diffuse functions (quadruple zeta for CCSD(T)), on ωB97X-D3(BJ) structures, with a shared spin–orbit shift and, unless the value is vertical, zero-point energy. A member may never have been made. Each ion has the lowest form that any start reached. Other isomers weren't searched for, and may lie lower. Thresholds of attachment aren't checked against measurements."], "members": [{"member": "e⁻ + Ta(NEt)H3 → Ta(NEt)H2 + H⁻ (X = NEt, ethylimido)", "ωB97M-V": 2.66, "PBE0-D3(BJ)": 2.71, "r²SCAN-D4": 2.65, "B2GP-PLYP-D3(BJ)": 2.88, "CCSD(T)": 2.71}, {"member": "e⁻ + Ta(NtBu)H3 → Ta(NtBu)H2 + H⁻ (X = NtBu, tert-butylimido)", "ωB97M-V": 2.65, "PBE0-D3(BJ)": 2.71, "r²SCAN-D4": 2.65, "B2GP-PLYP-D3(BJ)": 2.88, "CCSD(T)": 2.71}], "agreement": {"margin": 0.05, "all methods": {"on_each_member's_sign": {"agree": 2, "disagree": 0}, "on_each_pair's_order": {"agree": 0, "disagree": 0, "too_close_to_tell": 1}}, "PBE0-D3(BJ) against ωB97M-V": {"on_each_member's_sign": {"agree": 2, "disagree": 0}, "on_each_pair's_order": {"agree": 0, "disagree": 0, "too_close_to_tell": 1}, "mean_difference": 0.055, "mean_absolute_difference_as_percent_of_the_mean_size": 2.1, "mean_absolute_difference_in_changes_between_members_as_percent_of_their_mean_size": null}, "r²SCAN-D4 against ωB97M-V": {"on_each_member's_sign": {"agree": 2, "disagree": 0}, "on_each_pair's_order": {"agree": 0, "disagree": 0, "too_close_to_tell": 1}, "mean_difference": -0.005, "mean_absolute_difference_as_percent_of_the_mean_size": 0.2, "mean_absolute_difference_in_changes_between_members_as_percent_of_their_mean_size": null}, "B2GP-PLYP-D3(BJ) against ωB97M-V": {"on_each_member's_sign": {"agree": 2, "disagree": 0}, "on_each_pair's_order": {"agree": 0, "disagree": 0, "too_close_to_tell": 1}, "mean_difference": 0.225, "mean_absolute_difference_as_percent_of_the_mean_size": 8.5, "mean_absolute_difference_in_changes_between_members_as_percent_of_their_mean_size": null}, "CCSD(T) against ωB97M-V": {"on_each_member's_sign": {"agree": 2, "disagree": 0}, "on_each_pair's_order": {"agree": 0, "disagree": 0, "too_close_to_tell": 1}, "mean_difference": 0.055, "mean_absolute_difference_as_percent_of_the_mean_size": 2.1, "mean_absolute_difference_in_changes_between_members_as_percent_of_their_mean_size": null}}}, {"quantity": "the threshold at 0 K of dissociative ionisation, in eV", "methods_and_checks": ["A threshold is the least energy that an electron has to bring for the parts at rest, with no barrier or resonance calculated, and a negative one means that the step gives out energy. Single points in PySCF, in a triple-zeta basis with diffuse functions (quadruple zeta for CCSD(T)), on ωB97X-D3(BJ) structures, with a shared spin–orbit shift and, unless the value is vertical, zero-point energy. A member may never have been made. Each ion has the lowest form that any start reached. Other isomers weren't searched for, and may lie lower. The check that follows covers only the members that are marked as within it. On 16 measured thresholds of dissociative ionisation (of halomethanes, three hydrides and three carbonyls), ωB97M-V is off by a mean of 0.25 eV (2.1%), which passes the limit of 3% that was set beforehand, as do its trends."], "members": [{"member": "e⁻ + Ta(NEt)H3 → Ta(NEt)H2⁺ + H + 2 e⁻ (X = NEt, ethylimido)", "ωB97M-V": 10.48, "PBE0-D3(BJ)": 10.31, "r²SCAN-D4": 10.39, "B2GP-PLYP-D3(BJ)": 10.27, "CCSD(T)": 10.4}, {"member": "e⁻ + Ta(NtBu)H3 → Ta(NtBu)H2⁺ + H + 2 e⁻ (X = NtBu, tert-butylimido)", "ωB97M-V": 10.41, "PBE0-D3(BJ)": 10.22, "r²SCAN-D4": 10.31, "B2GP-PLYP-D3(BJ)": 10.19, "CCSD(T)": 10.34}], "agreement": {"margin": 0.05, "all methods": {"on_each_member's_sign": {"agree": 2, "disagree": 0}, "on_each_pair's_order": {"agree": 1, "disagree": 0}}, "PBE0-D3(BJ) against ωB97M-V": {"on_each_member's_sign": {"agree": 2, "disagree": 0}, "on_each_pair's_order": {"agree": 1, "disagree": 0}, "mean_difference": -0.18, "mean_absolute_difference_as_percent_of_the_mean_size": 1.7, "mean_absolute_difference_in_changes_between_members_as_percent_of_their_mean_size": 28.6}, "r²SCAN-D4 against ωB97M-V": {"on_each_member's_sign": {"agree": 2, "disagree": 0}, "on_each_pair's_order": {"agree": 1, "disagree": 0}, "mean_difference": -0.095, "mean_absolute_difference_as_percent_of_the_mean_size": 0.9, "mean_absolute_difference_in_changes_between_members_as_percent_of_their_mean_size": 14.3}, "B2GP-PLYP-D3(BJ) against ωB97M-V": {"on_each_member's_sign": {"agree": 2, "disagree": 0}, "on_each_pair's_order": {"agree": 1, "disagree": 0}, "mean_difference": -0.215, "mean_absolute_difference_as_percent_of_the_mean_size": 2.1, "mean_absolute_difference_in_changes_between_members_as_percent_of_their_mean_size": 14.3}, "CCSD(T) against ωB97M-V": {"on_each_member's_sign": {"agree": 2, "disagree": 0}, "on_each_pair's_order": {"agree": 1, "disagree": 0}, "mean_difference": -0.075, "mean_absolute_difference_as_percent_of_the_mean_size": 0.7, "mean_absolute_difference_in_changes_between_members_as_percent_of_their_mean_size": 14.3}}}, {"quantity": "the threshold at 0 K of dissociative attachment, with the electron on what remains, in eV", "methods_and_checks": ["A threshold is the least energy that an electron has to bring for the parts at rest, with no barrier or resonance calculated, and a negative one means that the step gives out energy. Single points in PySCF, in a triple-zeta basis with diffuse functions (quadruple zeta for CCSD(T)), on ωB97X-D3(BJ) structures, with a shared spin–orbit shift and, unless the value is vertical, zero-point energy. A member may never have been made. Each ion has the lowest form that any start reached. Other isomers weren't searched for, and may lie lower. Thresholds of attachment aren't checked against measurements."], "members": [{"member": "e⁻ + Ta(NEt)H3 → Ta(NEt)H2⁻ + H (X = NEt, ethylimido)", "note": "The methods disagree on the spin of Ta(NEt)H2⁻: the singlet is lower in B2GP-PLYP-D3(BJ), by up to 0.04 eV. The relaxed Ta(NEt)H2⁻ is taken as the triplet in every method.", "ωB97M-V": 2.6, "PBE0-D3(BJ)": 2.5, "r²SCAN-D4": 2.55, "B2GP-PLYP-D3(BJ)": 2.75, "CCSD(T)": 2.65}, {"member": "e⁻ + Ta(NtBu)H3 → Ta(NtBu)H2⁻ + H (X = NtBu, tert-butylimido)", "note": "The methods disagree on the spin of Ta(NtBu)H2⁻: the singlet is lower in B2GP-PLYP-D3(BJ), by up to 0.03 eV. The relaxed Ta(NtBu)H2⁻ is taken as the triplet in every method.", "ωB97M-V": 2.53, "PBE0-D3(BJ)": 2.45, "r²SCAN-D4": 2.49, "B2GP-PLYP-D3(BJ)": 2.7, "CCSD(T)": 2.59}], "agreement": {"margin": 0.05, "all methods": {"on_each_member's_sign": {"agree": 2, "disagree": 0}, "on_each_pair's_order": {"agree": 0, "disagree": 0, "too_close_to_tell": 1}}, "PBE0-D3(BJ) against ωB97M-V": {"on_each_member's_sign": {"agree": 2, "disagree": 0}, "on_each_pair's_order": {"agree": 0, "disagree": 0, "too_close_to_tell": 1}, "mean_difference": -0.09, "mean_absolute_difference_as_percent_of_the_mean_size": 3.5, "mean_absolute_difference_in_changes_between_members_as_percent_of_their_mean_size": 28.6}, "r²SCAN-D4 against ωB97M-V": {"on_each_member's_sign": {"agree": 2, "disagree": 0}, "on_each_pair's_order": {"agree": 1, "disagree": 0}, "mean_difference": -0.045, "mean_absolute_difference_as_percent_of_the_mean_size": 1.8, "mean_absolute_difference_in_changes_between_members_as_percent_of_their_mean_size": 14.3}, "B2GP-PLYP-D3(BJ) against ωB97M-V": {"on_each_member's_sign": {"agree": 2, "disagree": 0}, "on_each_pair's_order": {"agree": 0, "disagree": 0, "too_close_to_tell": 1}, "mean_difference": 0.16, "mean_absolute_difference_as_percent_of_the_mean_size": 6.2, "mean_absolute_difference_in_changes_between_members_as_percent_of_their_mean_size": 28.6}, "CCSD(T) against ωB97M-V": {"on_each_member's_sign": {"agree": 2, "disagree": 0}, "on_each_pair's_order": {"agree": 1, "disagree": 0}, "mean_difference": 0.055, "mean_absolute_difference_as_percent_of_the_mean_size": 2.1, "mean_absolute_difference_in_changes_between_members_as_percent_of_their_mean_size": 14.3}}}]}